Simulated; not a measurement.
{"formula": "MgZn5Ga2", "space_group": "Immm", "property": "orbital make-up of the electronic states", "method": {"name": "r²SCAN, with Löwdin's projections of the states", "program": "our DFT code", "known_error": "In our tests on 61 crystals, our DFT code and VASP agreed within 0.05 eV on a centre and 1 point on a share nine times in ten, but another choice of orbitals often changes a share by 10 to 60% of itself, and typically moves a centre by 0.1 eV, or by 0.3 for an early metal's d and 0.7 for a metal's p."}, "notes": ["Our DFT code projects the states on free atoms' orbitals, made orthogonal by Löwdin's method, and our own script averages over energy, so counts and shares are approximate.", "A shell's centre is the mean energy of the middle 80% of its filled states, over all its element's atoms, and its marks are the means around their 10% and 90% points. Its count includes its share of the bonds, so a formally empty shell has one too.", "In our tests against measurement (in arXiv:1505.05245 and arXiv:2007.11150), r²SCAN put the d states of Zn and Cd 1.6 to 3.2 eV too high.", "Energies are from the Fermi level, and states are counted down to −17 eV. A shell may have gaps between its marks, so its centre is a mean and needn't be a level. Weight in a distant band can pull a mark far out, and the centre too.", "Densities of states are of both spins, and are converged to about 5%, except beside narrow peaks and in dips. Those at the Fermi level are averaged over about 0.1 eV, so beside a steep edge they take in its tail."], "caution": "Some of these results are doubtful; see the notes after them.", "structure": {"cell": {"a": 3.824, "b": 7.313, "c": 9.558}, "sites": [["Mg", "2a", 0, 0, 0], ["Zn", "2d", 0.5, 0, 0.5], ["Zn", "8l", 0, 0.1863, 0.3634], ["Ga", "4j", 0.5, 0, 0.2326]], "relaxed_in": "r²SCAN", "starting_structure": "a calculated one from the Alexandria database"}, "values": {"filled_shells": {"Zn 3d": {"electrons_per_atom": 10.0, "centre_eV": -7.75, "lower_mark_eV": -8.3, "upper_mark_eV": -7.3}, "Ga 4s": {"electrons_per_atom": 1.6, "centre_eV": -6.81, "lower_mark_eV": -9.8, "upper_mark_eV": -2.2}, "Ga 4p": {"electrons_per_atom": 3.5, "centre_eV": -3.27, "lower_mark_eV": -7.6, "upper_mark_eV": -0.7}}, "states_at_the_fermi_level_per_eV_per_atom": 0.26, "mean_states_per_eV_per_atom_in_ranges_from_the_fermi_level": {"−1.5 to 0 eV": 0.31, "−0.3 to 0 eV": 0.29, "0 to 0.3 eV": 0.26, "0 to 1.5 eV": 0.26}, "shares_at_the_fermi_level_percent": {"Ga 4p": 41, "Ga 4s": 4, "Zn 3d": 2, "the rest": 52}, "states_at_the_fermi_level_per_eV_per_atom_of_its_element": {"Zn 3d": 0.01, "Ga 4s": 0.046, "Ga 4p": 0.44}}, "ground_state": {"method": "r²SCAN", "program": "our DFT code", "energy_above_hull_meV_per_atom": 80, "magnetic_order": "none"}, "notes_on_the_results": {"notes": ["Within 1.5 eV of the Fermi level the density of states, per eV and atom and averaged over about 0.1 eV, is highest (0.34) at −1.20 eV. Within 1.5 eV of the Fermi level it is lowest (0.23) at +1.40 eV.", "The rest of the states lies in shells that aren't named, such as most elements' outer s, or in no orbital, as between the atoms. At the Fermi level it is so large that the named shells are a poor description. Most metals' empty p shells aren't projected on, so their neighbours' counts and shares take in part of that weight."]}, "run_times": {"this_property": ["Our DFT code, r²SCAN single point with density of states (8 atoms, 11×11×11 k-mesh, 19×19×19 k-mesh for the density of states): 41 s on 16 vCPUs (AMD EPYC)."]}}